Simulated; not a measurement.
{"material": "amorphous Be₀.₉Ti₀.₁O₀.₉₄N₀.₁ on GaN", "family": "amorphous insulators on GaN and silicon carbide", "design": {"channel": "GaN", "host": "Be", "guest": "Ti", "share": 0.1, "nitrogen": 0.1}, "what": "one periodic stack of amorphous Be₀.₉Ti₀.₁O₀.₉₄N₀.₁ and GaN(0001), with two interfaces", "formula": "Be63Ga120Ti7H18N128O74", "method": "Quenched from the melt with the learned potential PET-MAD, and partly relaxed in r²SCAN with the channel's inner planes held. The barriers use this stack's line-up, HSE06 edges for the channel, and dielectric-dependent PBE0 edges for the vibrating glass. The channel is two mirrored halves, whose backs are capped with hydrogen and face each other across a gap.", "check_against_measurements": {"summary": "Barriers for holes were compared with 18 photoemission values from three groups, mostly of simple oxides on GaN. A change of insulator within one group's values was 0.63 eV off, against 1.03 eV for predicting no change, but among the metal oxides alone it was hardly better than predicting no change. Barriers for electrons failed the same check (1.6 eV off, no better than no change), and oxynitrides, the interface's own dipole and the other properties are unchecked.", "properties": {"barrier for holes": {"bar": "missed, with an error in a change of 0.63 eV, where 0.5 was allowed and predicting no change gives 1.03", "least_change_taken_as_resolved": "0.65 eV"}}, "failed": {"barrier for electrons": "an error in a change of 1.63 eV, against a bar of 0.50 and 1.60 for predicting no change"}}, "known_limit": "Against 12 measured cases on GaN and SiC, ten of this method's conduction edges were within about 0.8 eV, as often high as low. MgO's was about 3 eV too low, and that of an oxide of Al and Ti 1.5 eV too high. So a change in the barrier for electrons between insulators was no better than predicting none.", "caveats": ["By our own rule, a cell is partly crystallised if its cations' strongest Bragg peak is over half a perfect crystal's. Glassy ones have 0.15 to 0.4 of it, and some lie between.", "The hybrid's gaps of these glasses can miss those of real films by about 2 eV either way. Silica's is 9.9 eV against a measured 8.9 (Afanas'ev and Stesmans, 2000), and MgO's barriers on GaN are 2.3 eV for holes and 0.1 for electrons, against a measured 1.2 and 2.8 (Supardan and colleagues, 2019)."], "quench_ps": 14.7, "partly_crystallised": false, "strongest_bragg_peak_of_the_cations": 0.167, "barriers_ev": {"electrons": 1.956, "holes": 1.005}, "r2scan_gap_at_one_k_point_ev": 1.503, "largest_force_left_ev_angstrom": 0.087, "structure_from_learned_potential": {"lattice_angstrom": [[9.567, 5.524, 0.0], [-9.567, 5.524, 0.0], [0.0, 0.0, 43.904]], "sites_fractional": [["Ga", 0.9964, 0.4965, 0.6377], ["Ga", 0.163, 0.8252, 0.636], ["Ga", 0.9951, 0.9932, 0.6379], ["Ga", 0.1745, 0.3484, 0.641], ["Ga", 0.3185, 0.6386, 0.6411], ["Ga", 0.3253, 0.1551, 0.638], ["Ga", 0.4978, 0.4922, 0.6364], ["Ga", 0.6625, 0.8217, 0.6469], ["Ga", 0.4962, 0.9973, 0.6387], ["Ga", 0.6631, 0.331, 0.6386], ["Ga", 0.8331, 0.6632, 0.6382], ["Ga", 0.8236, 0.1656, 0.6405], ["N", 0.1659, 0.6587, 0.6236], ["N", 0.3286, 0.9914, 0.6227], ["N", 0.1614, 0.1688, 0.6265], ["N", 0.3394, 0.4957, 0.6204], ["N", 0.4942, 0.822, 0.6298], ["N", 0.4939, 0.322, 0.6243], ["N", 0.6665, 0.6642, 0.6253], ["N", 0.8253, 0.995, 0.6278], ["N", 0.6621, 0.1645, 0.6235], ["N", 0.8298, 0.4963, 0.6237], ["N", 0.997, 0.8298, 0.6229], ["N", 0.9958, 0.3276, 0.6257], ["Ga", 0.1674, 0.6654, 0.5795], ["Ga", 0.3334, 0.9992, 0.579], ["Ga", 0.1662, 0.1682, 0.5807], ["Ga", 0.3337, 0.4998, 0.5781], ["Ga", 0.4994, 0.8305, 0.5822], ["Ga", 0.4994, 0.3319, 0.5797], ["Ga", 0.6667, 0.6675, 0.5806], ["Ga", 0.8309, 0.9989, 0.5815], ["Ga", 0.6665, 0.1667, 0.5796], ["Ga", 0.8328, 0.4997, 0.5795], ["Ga", 0.9995, 0.8328, 0.579], ["Ga", 0.9997, 0.3319, 0.5806], ["N", 0.0, 0.5, 0.5653], ["N", 0.1667, 0.8333, 0.5653], ["N", 0.0, 0.0, 0.5653], ["N", 0.1667, 0.3333, 0.5653], ["N", 0.3333, 0.6667, 0.5653], ["N", 0.3333, 0.1667, 0.5653], ["N", 0.5, 0.5, 0.5653], ["N", 0.6667, 0.8333, 0.5653], ["N", 0.5, 0.0, 0.5653], ["N", 0.6667, 0.3333, 0.5653], ["N", 0.8333, 0.6667, 0.5653], ["N", 0.8333, 0.1667, 0.5653], ["Ga", 0.0, 0.5, 0.5208], ["Ga", 0.1667, 0.8333, 0.5208], ["Ga", 0.0, 0.0, 0.5208], ["Ga", 0.1667, 0.3333, 0.5208], ["Ga", 0.3333, 0.6667, 0.5208], ["Ga", 0.3333, 0.1667, 0.5208], ["Ga", 0.5, 0.5, 0.5208], ["Ga", 0.6667, 0.8333, 0.5208], ["Ga", 0.5, 0.0, 0.5208], ["Ga", 0.6667, 0.3333, 0.5208], ["Ga", 0.8333, 0.6667, 0.5208], ["Ga", 0.8333, 0.1667, 0.5208], ["N", 0.1667, 0.6667, 0.5062], ["N", 0.3333, 1.0, 0.5062], ["N", 0.1667, 0.1667, 0.5062], ["N", 0.3333, 0.5, 0.5062], ["N", 0.5, 0.8333, 0.5062], ["N", 0.5, 0.3333, 0.5062], ["N", 0.6667, 0.6667, 0.5062], ["N", 0.8333, 1.0, 0.5062], ["N", 0.6667, 0.1667, 0.5062], ["N", 0.8333, 0.5, 0.5062], ["N", 0.0, 0.8333, 0.5062], ["N", 1.0, 0.3333, 0.5062], ["Ga", 0.1667, 0.6667, 0.4616], ["Ga", 0.3333, 1.0, 0.4616], ["Ga", 0.1667, 0.1667, 0.4616], ["Ga", 0.3333, 0.5, 0.4616], ["Ga", 0.5, 0.8333, 0.4616], ["Ga", 0.5, 0.3333, 0.4616], ["Ga", 0.6667, 0.6667, 0.4616], ["Ga", 0.8333, 1.0, 0.4616], ["Ga", 0.6667, 0.1667, 0.4616], ["Ga", 0.8333, 0.5, 0.4616], ["Ga", 0.0, 0.8333, 0.4616], ["Ga", 1.0, 0.3333, 0.4616], ["N", 0.0, 0.5, 0.447], ["N", 0.1667, 0.8333, 0.447], ["N", 0.0, 0.0, 0.447], ["N", 0.1667, 0.3333, 0.447], ["N", 0.3333, 0.6667, 0.447], ["N", 0.3333, 0.1667, 0.447], ["N", 0.5, 0.5, 0.447], ["N", 0.6667, 0.8333, 0.447], ["N", 0.5, 0.0, 0.447], ["N", 0.6667, 0.3333, 0.447], ["N", 0.8333, 0.6667, 0.447], ["N", 0.8333, 0.1667, 0.447], ["Ga", 0.0, 0.5, 0.4024], ["Ga", 0.1667, 0.8333, 0.4024], ["Ga", 0.0, 0.0, 0.4024], ["Ga", 0.1667, 0.3333, 0.4024], ["Ga", 0.3333, 0.6667, 0.4024], ["Ga", 0.3333, 0.1667, 0.4024], ["Ga", 0.5, 0.5, 0.4024], ["Ga", 0.6667, 0.8333, 0.4024], ["Ga", 0.5, 0.0, 0.4024], ["Ga", 0.6667, 0.3333, 0.4024], ["Ga", 0.8333, 0.6667, 0.4024], ["Ga", 0.8333, 0.1667, 0.4024], ["N", 0.1667, 0.6667, 0.3879], ["N", 0.3333, 1.0, 0.3879], ["N", 0.1667, 0.1667, 0.3879], ["N", 0.3333, 0.5, 0.3879], ["N", 0.5, 0.8333, 0.3879], ["N", 0.5, 0.3333, 0.3879], ["N", 0.6667, 0.6667, 0.3879], ["N", 0.8333, 1.0, 0.3879], ["N", 0.6667, 0.1667, 0.3879], ["N", 0.8333, 0.5, 0.3879], ["N", 0.0, 0.8333, 0.3879], ["N", 1.0, 0.3333, 0.3879], ["H", 0.3333, 1.0, 0.3646], ["H", 0.1667, 0.1667, 0.3646], ["H", 0.3333, 0.5, 0.3646], ["H", 0.5, 0.8333, 0.3646], ["H", 0.6667, 0.6667, 0.3646], ["H", 0.6667, 0.1667, 0.3646], ["H", 0.8333, 0.5, 0.3646], ["H", 0.0, 0.8333, 0.3646], ["H", 1.0, 0.3333, 0.3646], ["Ga", 0.9998, 0.5028, 0.0017], ["Ga", 0.1712, 0.8345, 0.0025], ["Ga", 0.0046, 0.002, 0.9978], ["Ga", 0.1692, 0.3441, 0.9985], ["Ga", 0.3403, 0.6768, 0.0011], ["Ga", 0.3377, 0.1688, 0.9965], ["Ga", 0.5043, 0.5044, 0.0016], ["Ga", 0.6676, 0.8384, 0.0008], ["Ga", 0.5065, 0.0054, 0.0019], ["Ga", 0.6706, 0.3332, 0.0012], ["Ga", 0.8298, 0.6615, 0.0019], ["Ga", 0.8418, 0.1756, 0.9964], ["N", 0.1688, 0.6678, 0.0154], ["N", 0.3366, 0.0052, 0.0146], ["N", 0.1705, 0.1728, 0.0113], ["N", 0.3368, 0.5058, 0.0142], ["N", 0.504, 0.8392, 0.0169], ["N", 0.5007, 0.3338, 0.0135], ["N", 0.6682, 0.6722, 0.0156], ["N", 0.8409, 0.0064, 0.0121], ["N", 0.6758, 0.1693, 0.0154], ["N", 0.834, 0.4996, 0.0171], ["N", 0.0008, 0.8344, 0.0134], ["N", 0.004, 0.3367, 0.0148], ["Ga", 0.1668, 0.6662, 0.0597], ["Ga", 0.3345, 0.0016, 0.0592], ["Ga", 0.1675, 0.1679, 0.0577], ["Ga", 0.3333, 0.5006, 0.059], ["Ga", 0.5007, 0.834, 0.0601], ["Ga", 0.4999, 0.3327, 0.0587], ["Ga", 0.6667, 0.6677, 0.0596], ["Ga", 0.8347, 0.0019, 0.0579], ["Ga", 0.6689, 0.167, 0.0592], ["Ga", 0.8334, 0.4995, 0.0602], ["Ga", 0.9997, 0.8337, 0.0589], ["Ga", 0.0, 0.3329, 0.0589], ["N", 0.0, 0.5, 0.0737], ["N", 0.1667, 0.8333, 0.0737], ["N", 0.0, 0.0, 0.0737], ["N", 0.1667, 0.3333, 0.0737], ["N", 0.3333, 0.6667, 0.0737], ["N", 0.3333, 0.1667, 0.0737], ["N", 0.5, 0.5, 0.0737], ["N", 0.6667, 0.8333, 0.0737], ["N", 0.5, 0.0, 0.0737], ["N", 0.6667, 0.3333, 0.0737], ["N", 0.8333, 0.6667, 0.0737], ["N", 0.8333, 0.1667, 0.0737], ["Ga", 0.0, 0.5, 0.1183], ["Ga", 0.1667, 0.8333, 0.1183], ["Ga", 0.0, 0.0, 0.1183], ["Ga", 0.1667, 0.3333, 0.1183], ["Ga", 0.3333, 0.6667, 0.1183], ["Ga", 0.3333, 0.1667, 0.1183], ["Ga", 0.5, 0.5, 0.1183], ["Ga", 0.6667, 0.8333, 0.1183], ["Ga", 0.5, 0.0, 0.1183], ["Ga", 0.6667, 0.3333, 0.1183], ["Ga", 0.8333, 0.6667, 0.1183], ["Ga", 0.8333, 0.1667, 0.1183], ["N", 0.1667, 0.6667, 0.1329], ["N", 0.3333, 1.0, 0.1329], ["N", 0.1667, 0.1667, 0.1329], ["N", 0.3333, 0.5, 0.1329], ["N", 0.5, 0.8333, 0.1329], ["N", 0.5, 0.3333, 0.1329], ["N", 0.6667, 0.6667, 0.1329], ["N", 0.8333, 1.0, 0.1329], ["N", 0.6667, 0.1667, 0.1329], ["N", 0.8333, 0.5, 0.1329], ["N", 0.0, 0.8333, 0.1329], ["N", 1.0, 0.3333, 0.1329], ["Ga", 0.1667, 0.6667, 0.1775], ["Ga", 0.3333, 1.0, 0.1775], ["Ga", 0.1667, 0.1667, 0.1775], ["Ga", 0.3333, 0.5, 0.1775], ["Ga", 0.5, 0.8333, 0.1775], ["Ga", 0.5, 0.3333, 0.1775], ["Ga", 0.6667, 0.6667, 0.1775], ["Ga", 0.8333, 1.0, 0.1775], ["Ga", 0.6667, 0.1667, 0.1775], ["Ga", 0.8333, 0.5, 0.1775], ["Ga", 0.0, 0.8333, 0.1775], ["Ga", 1.0, 0.3333, 0.1775], ["N", 0.0, 0.5, 0.192], ["N", 0.1667, 0.8333, 0.192], ["N", 0.0, 0.0, 0.192], ["N", 0.1667, 0.3333, 0.192], ["N", 0.3333, 0.6667, 0.192], ["N", 0.3333, 0.1667, 0.192], ["N", 0.5, 0.5, 0.192], ["N", 0.6667, 0.8333, 0.192], ["N", 0.5, 0.0, 0.192], ["N", 0.6667, 0.3333, 0.192], ["N", 0.8333, 0.6667, 0.192], ["N", 0.8333, 0.1667, 0.192], ["Ga", 0.0, 0.5, 0.2366], ["Ga", 0.1667, 0.8333, 0.2366], ["Ga", 0.0, 0.0, 0.2366], ["Ga", 0.1667, 0.3333, 0.2366], ["Ga", 0.3333, 0.6667, 0.2366], ["Ga", 0.3333, 0.1667, 0.2366], ["Ga", 0.5, 0.5, 0.2366], ["Ga", 0.6667, 0.8333, 0.2366], ["Ga", 0.5, 0.0, 0.2366], ["Ga", 0.6667, 0.3333, 0.2366], ["Ga", 0.8333, 0.6667, 0.2366], ["Ga", 0.8333, 0.1667, 0.2366], ["N", 0.1667, 0.6667, 0.2512], ["N", 0.3333, 1.0, 0.2512], ["N", 0.1667, 0.1667, 0.2512], ["N", 0.3333, 0.5, 0.2512], ["N", 0.5, 0.8333, 0.2512], ["N", 0.5, 0.3333, 0.2512], ["N", 0.6667, 0.6667, 0.2512], ["N", 0.8333, 1.0, 0.2512], ["N", 0.6667, 0.1667, 0.2512], ["N", 0.8333, 0.5, 0.2512], ["N", 0.0, 0.8333, 0.2512], ["N", 1.0, 0.3333, 0.2512], ["H", 0.3333, 1.0, 0.2744], ["H", 0.1667, 0.1667, 0.2744], ["H", 0.3333, 0.5, 0.2744], ["H", 0.5, 0.8333, 0.2744], ["H", 0.6667, 0.6667, 0.2744], ["H", 0.6667, 0.1667, 0.2744], ["H", 0.8333, 0.5, 0.2744], ["H", 0.0, 0.8333, 0.2744], ["H", 1.0, 0.3333, 0.2744], ["Be", 0.1428, 0.0776, 0.6922], ["Be", 0.9375, 0.4034, 0.7427], ["Be", 0.1959, 0.7198, 0.787], ["Be", 0.1801, 0.3102, 0.7788], ["O", 0.0578, 0.8187, 0.9044], ["Be", 0.3428, 0.1452, 0.817], ["O", 0.0934, 0.9805, 0.8572], ["Be", 0.6809, 0.8412, 0.9258], ["Be", 0.6401, 0.7227, 0.7902], ["Be", 0.9032, 0.4631, 0.8946], ["Be", 0.0078, 0.3814, 0.9453], ["O", 0.0291, 0.9915, 0.9534], ["O", 0.1833, 0.625, 0.7176], ["O", 0.5359, 0.0174, 0.9605], ["O", 0.8183, 0.987, 0.918], ["O", 0.2747, 0.0898, 0.6776], ["O", 0.4862, 0.4776, 0.6786], ["O", 0.8438, 0.6363, 0.7715], ["Be", 0.7328, 0.6652, 0.8904], ["Be", 0.3803, 0.5221, 0.6927], ["O", 0.5326, 0.9447, 0.8019], ["Be", 0.0972, 0.3265, 0.8342], ["Be", 0.2393, 0.0695, 0.8703], ["Be", 0.5449, 0.5325, 0.8201], ["O", 0.0056, 0.3329, 0.7193], ["N", 0.7273, 0.9186, 0.841], ["Be", 0.5654, 0.7864, 0.719], ["Be", 0.5967, 0.3084, 0.8012], ["O", 0.3246, 0.1426, 0.9543], ["Be", 0.0955, 0.0742, 0.8301], ["Be", 0.819, 0.4764, 0.9504], ["Be", 0.5735, 0.9973, 0.8945], ["Be", 0.8142, 0.6296, 0.8055], ["N", 0.8891, 0.0616, 0.721], ["Be", 0.3494, 0.5594, 0.8664], ["Ti", 0.4859, 0.5094, 0.7499], ["O", 0.9758, 0.9119, 0.7735], ["Be", 0.5619, 0.095, 0.8174], ["O", 0.1044, 0.6184, 0.8114], ["Be", 0.0001, 0.8025, 0.6921], ["O", 0.0469, 0.1907, 0.7665], ["Be", 0.6106, 0.1941, 0.8813], ["N", 0.4856, 0.58, 0.7888], ["Be", 0.6188, 0.9422, 0.7709], ["O", 0.1823, 0.4041, 0.8668], ["Be", 0.3864, 0.7406, 0.896], ["Be", 0.3554, 0.0264, 0.693], ["Be", 0.7587, 0.5047, 0.7507], ["O", 0.6737, 0.3621, 0.6819], ["N", 0.2332, 0.4843, 0.6746], ["O", 0.2909, 0.6642, 0.7728], ["O", 0.9832, 0.3884, 0.8379], ["O", 0.5321, 0.2693, 0.8999], ["O", 0.3288, 0.9584, 0.7246], ["O", 0.3613, 0.5861, 0.9048], ["Be", 0.4874, 0.9988, 0.7302], ["O", 0.2565, 0.7546, 0.9088], ["O", 0.3393, 0.1979, 0.8507], ["Be", 0.5156, 0.8655, 0.9493], ["Be", 0.8074, 0.2387, 0.7866], ["O", 0.6992, 0.8478, 0.7697], ["O", 0.7188, 0.2368, 0.8146], ["O", 0.8492, 0.4628, 0.7292], ["O", 0.3612, 0.7313, 0.9607], ["O", 0.7747, 0.5929, 0.9634], ["O", 0.5033, 0.5176, 0.9587], ["Be", 0.123, 0.9486, 0.785], ["Be", 0.1782, 0.2942, 0.8918], ["O", 0.816, 0.4929, 0.916], ["Be", 0.064, 0.4447, 0.8725], ["Be", 0.9992, 0.5763, 0.8374], ["O", 0.7496, 0.3495, 0.8686], ["O", 0.6694, 0.1423, 0.912], ["O", 0.1887, 0.8367, 0.9596], ["O", 0.2783, 0.0614, 0.903], ["Be", 0.5567, 0.2646, 0.7426], ["O", 0.3098, 0.3477, 0.7587], ["N", 0.4317, 0.6137, 0.7249], ["O", 0.1872, 0.4188, 0.8033], ["O", 0.3971, 0.7197, 0.8589], ["Be", 0.9917, 0.8568, 0.8766], ["O", 0.9895, 0.515, 0.68], ["Be", 0.3131, 0.6558, 0.738], ["O", 0.5962, 0.1612, 0.7291], ["Be", 0.2592, 0.7599, 0.9432], ["O", 0.1955, 0.0802, 0.8043], ["O", 0.9389, 0.3775, 0.777], ["O", 0.8397, 0.7767, 0.8695], ["O", 0.9807, 0.379, 0.9064], ["Be", 0.5635, 0.4137, 0.6991], ["O", 0.0183, 0.1571, 0.8328], ["N", 0.5456, 0.0411, 0.8608], ["O", 0.844, 0.6613, 0.6818], ["O", 0.7663, 0.0955, 0.7733], ["Be", 0.7221, 0.4665, 0.848], ["N", 0.6896, 0.8039, 0.6909], ["O", 0.0343, 0.8033, 0.7266], ["O", 0.0373, 0.5829, 0.8744], ["O", 0.8362, 0.1705, 0.8667], ["Be", 0.9705, 0.0483, 0.9281], ["O", 0.5337, 0.8607, 0.9117], ["Be", 0.0476, 0.2051, 0.7301], ["O", 0.6584, 0.5529, 0.7242], ["O", 0.0487, 0.1761, 0.9069], ["O", 0.1688, 0.195, 0.7133], ["Be", 0.051, 0.4602, 0.8023], ["Ti", 0.8623, 0.1706, 0.9073], ["O", 0.1302, 0.795, 0.6771], ["Be", 0.6379, 0.1833, 0.6939], ["Be", 0.8373, 0.482, 0.6948], ["Be", 0.1068, 0.6643, 0.6946], ["Be", 0.6823, 0.4087, 0.8981], ["Be", 0.7638, 0.7989, 0.8424], ["Be", 0.1872, 0.862, 0.7396], ["Be", 0.8476, 0.9368, 0.698], ["Ti", 0.4568, 0.37, 0.8698], ["Be", 0.3269, 0.565, 0.7908], ["Be", 0.6336, 0.1649, 0.946], ["O", 0.4437, 0.5081, 0.8499], ["O", 0.4702, 0.1536, 0.8038], ["Be", 0.3065, 0.2634, 0.7303], ["Be", 0.8161, 0.2833, 0.8446], ["O", 0.9747, 0.494, 0.9603], ["O", 0.7789, 0.1829, 0.6812], ["O", 0.6821, 0.7013, 0.9188], ["O", 0.6864, 0.3131, 0.9601], ["O", 0.4967, 0.0574, 0.678], ["Be", 0.8727, 0.1888, 0.7071], ["Ti", 0.5459, 0.8885, 0.8409], ["Ti", 0.1662, 0.9593, 0.9351], ["Be", 0.8614, 0.0706, 0.8453], ["O", 0.5364, 0.8939, 0.7369], ["O", 0.6551, 0.5114, 0.8781], ["Ti", 0.346, 0.4702, 0.9339], ["Ti", 0.8788, 0.0188, 0.7623], ["Be", 0.3818, 0.2093, 0.9195], ["O", 0.1759, 0.4013, 0.9564], ["O", 0.8912, 0.2185, 0.9547], ["O", 0.6311, 0.3733, 0.7682], ["O", 0.6371, 0.8378, 0.9605], ["Be", 0.7153, 0.6688, 0.6983], ["Be", 0.1112, 0.4739, 0.699], ["Be", 0.1175, 0.7193, 0.8948], ["N", 0.336, 0.3346, 0.9057], ["Be", 0.9506, 0.7744, 0.7572], ["O", 0.5848, 0.4079, 0.8268], ["O", 0.8589, 0.5689, 0.8315], ["O", 0.4574, 0.3015, 0.7229], ["Be", 0.6615, 0.6109, 0.9465], ["O", 0.1736, 0.8433, 0.7752], ["O", 0.7106, 0.6831, 0.817], ["O", 0.9924, 0.9523, 0.6814]]}, "structure_after_r2scan": {"lattice_angstrom": [[9.567, 5.524, 0.0], [-9.567, 5.524, 0.0], [0.0, 0.0, 43.904]], "sites_fractional": [["Ga", 0.9948, 0.4975, 0.6377], ["Ga", 0.1617, 0.8263, 0.6363], ["Ga", 0.9942, 0.9945, 0.6378], ["Ga", 0.1738, 0.3503, 0.6409], ["Ga", 0.3168, 0.6397, 0.6408], ["Ga", 0.3243, 0.1561, 0.6381], ["Ga", 0.4965, 0.4929, 0.6366], ["Ga", 0.6616, 0.8229, 0.6469], ["Ga", 0.4952, 0.9993, 0.6387], ["Ga", 0.662, 0.3322, 0.6389], ["Ga", 0.8321, 0.6649, 0.6385], ["Ga", 0.8225, 0.1666, 0.6406], ["N", 0.1641, 0.6597, 0.6236], ["N", 0.3272, 0.9923, 0.6228], ["N", 0.1606, 0.1699, 0.6265], ["N", 0.3387, 0.4969, 0.6203], ["N", 0.4927, 0.8235, 0.6299], ["N", 0.4931, 0.3231, 0.6244], ["N", 0.6652, 0.6649, 0.6254], ["N", 0.8244, 0.9962, 0.6278], ["N", 0.6614, 0.166, 0.6235], ["N", 0.8285, 0.4977, 0.6239], ["N", 0.9961, 0.8311, 0.6229], ["N", 0.9948, 0.329, 0.6257], ["Ga", 0.1673, 0.6657, 0.5796], ["Ga", 0.3331, 0.9992, 0.5792], ["Ga", 0.166, 0.1685, 0.5808], ["Ga", 0.3339, 0.4999, 0.5781], ["Ga", 0.4991, 0.8307, 0.5823], ["Ga", 0.4993, 0.3319, 0.5798], ["Ga", 0.6666, 0.6676, 0.5807], ["Ga", 0.8307, 0.9991, 0.5816], ["Ga", 0.6663, 0.167, 0.5797], ["Ga", 0.8327, 0.4999, 0.5797], ["Ga", 0.9993, 0.8328, 0.5791], ["Ga", 0.9995, 0.3322, 0.5808], ["N", 0.0, 0.5, 0.5653], ["N", 0.1667, 0.8333, 0.5653], ["N", 0.0, 0.0, 0.5653], ["N", 0.1667, 0.3333, 0.5653], ["N", 0.3333, 0.6667, 0.5653], ["N", 0.3333, 0.1667, 0.5653], ["N", 0.5, 0.5, 0.5653], ["N", 0.6667, 0.8333, 0.5653], ["N", 0.5, 0.0, 0.5653], ["N", 0.6667, 0.3333, 0.5653], ["N", 0.8333, 0.6667, 0.5653], ["N", 0.8333, 0.1667, 0.5653], ["Ga", 0.0, 0.5, 0.5208], ["Ga", 0.1667, 0.8333, 0.5208], ["Ga", 0.0, 0.0, 0.5208], ["Ga", 0.1667, 0.3333, 0.5208], ["Ga", 0.3333, 0.6667, 0.5208], ["Ga", 0.3333, 0.1667, 0.5208], ["Ga", 0.5, 0.5, 0.5208], ["Ga", 0.6667, 0.8333, 0.5208], ["Ga", 0.5, 0.0, 0.5208], ["Ga", 0.6667, 0.3333, 0.5208], ["Ga", 0.8333, 0.6667, 0.5208], ["Ga", 0.8333, 0.1667, 0.5208], ["N", 0.1667, 0.6667, 0.5062], ["N", 0.3333, 1.0, 0.5062], ["N", 0.1667, 0.1667, 0.5062], ["N", 0.3333, 0.5, 0.5062], ["N", 0.5, 0.8333, 0.5062], ["N", 0.5, 0.3333, 0.5062], ["N", 0.6667, 0.6667, 0.5062], ["N", 0.8333, 1.0, 0.5062], ["N", 0.6667, 0.1667, 0.5062], ["N", 0.8333, 0.5, 0.5062], ["N", 0.0, 0.8333, 0.5062], ["N", 1.0, 0.3333, 0.5062], ["Ga", 0.1667, 0.6667, 0.4616], ["Ga", 0.3333, 1.0, 0.4616], ["Ga", 0.1667, 0.1667, 0.4616], ["Ga", 0.3333, 0.5, 0.4616], ["Ga", 0.5, 0.8333, 0.4616], ["Ga", 0.5, 0.3333, 0.4616], ["Ga", 0.6667, 0.6667, 0.4616], ["Ga", 0.8333, 1.0, 0.4616], ["Ga", 0.6667, 0.1667, 0.4616], ["Ga", 0.8333, 0.5, 0.4616], ["Ga", 0.0, 0.8333, 0.4616], ["Ga", 1.0, 0.3333, 0.4616], ["N", 0.0, 0.5, 0.447], ["N", 0.1667, 0.8333, 0.447], ["N", 0.0, 0.0, 0.447], ["N", 0.1667, 0.3333, 0.447], ["N", 0.3333, 0.6667, 0.447], ["N", 0.3333, 0.1667, 0.447], ["N", 0.5, 0.5, 0.447], ["N", 0.6667, 0.8333, 0.447], ["N", 0.5, 0.0, 0.447], ["N", 0.6667, 0.3333, 0.447], ["N", 0.8333, 0.6667, 0.447], ["N", 0.8333, 0.1667, 0.447], ["Ga", 0.0, 0.5, 0.4024], ["Ga", 0.1667, 0.8333, 0.4024], ["Ga", 0.0, 0.0, 0.4024], ["Ga", 0.1667, 0.3333, 0.4024], ["Ga", 0.3333, 0.6667, 0.4024], ["Ga", 0.3333, 0.1667, 0.4024], ["Ga", 0.5, 0.5, 0.4024], ["Ga", 0.6667, 0.8333, 0.4024], ["Ga", 0.5, 0.0, 0.4024], ["Ga", 0.6667, 0.3333, 0.4024], ["Ga", 0.8333, 0.6667, 0.4024], ["Ga", 0.8333, 0.1667, 0.4024], ["N", 0.1667, 0.6667, 0.3879], ["N", 0.3333, 1.0, 0.3879], ["N", 0.1667, 0.1667, 0.3879], ["N", 0.3333, 0.5, 0.3879], ["N", 0.5, 0.8333, 0.3879], ["N", 0.5, 0.3333, 0.3879], ["N", 0.6667, 0.6667, 0.3879], ["N", 0.8333, 1.0, 0.3879], ["N", 0.6667, 0.1667, 0.3879], ["N", 0.8333, 0.5, 0.3879], ["N", 0.0, 0.8333, 0.3879], ["N", 1.0, 0.3333, 0.3879], ["H", 0.3333, 1.0, 0.3646], ["H", 0.1667, 0.1667, 0.3646], ["H", 0.3333, 0.5, 0.3646], ["H", 0.5, 0.8333, 0.3646], ["H", 0.6667, 0.6667, 0.3646], ["H", 0.6667, 0.1667, 0.3646], ["H", 0.8333, 0.5, 0.3646], ["H", 0.0, 0.8333, 0.3646], ["H", 1.0, 0.3333, 0.3646], ["Ga", 0.0007, 0.5038, 0.0015], ["Ga", 0.172, 0.8355, 0.0022], ["Ga", 0.0054, 0.003, 0.9977], ["Ga", 0.1701, 0.345, 0.9981], ["Ga", 0.3412, 0.678, 0.0009], ["Ga", 0.338, 0.1693, 0.9966], ["Ga", 0.5049, 0.5051, 0.0014], ["Ga", 0.6682, 0.8394, 0.0007], ["Ga", 0.5072, 0.0065, 0.0017], ["Ga", 0.6714, 0.3339, 0.001], ["Ga", 0.831, 0.6625, 0.0019], ["Ga", 0.8432, 0.1766, 0.9963], ["N", 0.1698, 0.669, 0.0153], ["N", 0.3375, 0.0059, 0.0146], ["N", 0.1712, 0.1738, 0.0114], ["N", 0.3377, 0.5068, 0.0141], ["N", 0.5048, 0.8403, 0.0168], ["N", 0.5016, 0.3346, 0.0134], ["N", 0.669, 0.6729, 0.0155], ["N", 0.8416, 0.0073, 0.0121], ["N", 0.6767, 0.1701, 0.0153], ["N", 0.8349, 0.5002, 0.0169], ["N", 0.0019, 0.8355, 0.0133], ["N", 0.0052, 0.3379, 0.0147], ["Ga", 0.1669, 0.6664, 0.0595], ["Ga", 0.3347, 0.0016, 0.059], ["Ga", 0.1676, 0.1681, 0.0576], ["Ga", 0.3333, 0.5007, 0.0588], ["Ga", 0.5006, 0.8343, 0.06], ["Ga", 0.4999, 0.3327, 0.0586], ["Ga", 0.6668, 0.6678, 0.0595], ["Ga", 0.8348, 0.002, 0.0579], ["Ga", 0.669, 0.1671, 0.0591], ["Ga", 0.8334, 0.4995, 0.0601], ["Ga", 0.9998, 0.8338, 0.0588], ["Ga", 0.0001, 0.3331, 0.0588], ["N", 0.0, 0.5, 0.0737], ["N", 0.1667, 0.8333, 0.0737], ["N", 0.0, 0.0, 0.0737], ["N", 0.1667, 0.3333, 0.0737], ["N", 0.3333, 0.6667, 0.0737], ["N", 0.3333, 0.1667, 0.0737], ["N", 0.5, 0.5, 0.0737], ["N", 0.6667, 0.8333, 0.0737], ["N", 0.5, 0.0, 0.0737], ["N", 0.6667, 0.3333, 0.0737], ["N", 0.8333, 0.6667, 0.0737], ["N", 0.8333, 0.1667, 0.0737], ["Ga", 0.0, 0.5, 0.1183], ["Ga", 0.1667, 0.8333, 0.1183], ["Ga", 0.0, 0.0, 0.1183], ["Ga", 0.1667, 0.3333, 0.1183], ["Ga", 0.3333, 0.6667, 0.1183], ["Ga", 0.3333, 0.1667, 0.1183], ["Ga", 0.5, 0.5, 0.1183], ["Ga", 0.6667, 0.8333, 0.1183], ["Ga", 0.5, 0.0, 0.1183], ["Ga", 0.6667, 0.3333, 0.1183], ["Ga", 0.8333, 0.6667, 0.1183], ["Ga", 0.8333, 0.1667, 0.1183], ["N", 0.1667, 0.6667, 0.1329], ["N", 0.3333, 1.0, 0.1329], ["N", 0.1667, 0.1667, 0.1329], ["N", 0.3333, 0.5, 0.1329], ["N", 0.5, 0.8333, 0.1329], ["N", 0.5, 0.3333, 0.1329], ["N", 0.6667, 0.6667, 0.1329], ["N", 0.8333, 1.0, 0.1329], ["N", 0.6667, 0.1667, 0.1329], ["N", 0.8333, 0.5, 0.1329], ["N", 0.0, 0.8333, 0.1329], ["N", 1.0, 0.3333, 0.1329], ["Ga", 0.1667, 0.6667, 0.1775], ["Ga", 0.3333, 1.0, 0.1775], ["Ga", 0.1667, 0.1667, 0.1775], ["Ga", 0.3333, 0.5, 0.1775], ["Ga", 0.5, 0.8333, 0.1775], ["Ga", 0.5, 0.3333, 0.1775], ["Ga", 0.6667, 0.6667, 0.1775], ["Ga", 0.8333, 1.0, 0.1775], ["Ga", 0.6667, 0.1667, 0.1775], ["Ga", 0.8333, 0.5, 0.1775], ["Ga", 0.0, 0.8333, 0.1775], ["Ga", 1.0, 0.3333, 0.1775], ["N", 0.0, 0.5, 0.192], ["N", 0.1667, 0.8333, 0.192], ["N", 0.0, 0.0, 0.192], ["N", 0.1667, 0.3333, 0.192], ["N", 0.3333, 0.6667, 0.192], ["N", 0.3333, 0.1667, 0.192], ["N", 0.5, 0.5, 0.192], ["N", 0.6667, 0.8333, 0.192], ["N", 0.5, 0.0, 0.192], ["N", 0.6667, 0.3333, 0.192], ["N", 0.8333, 0.6667, 0.192], ["N", 0.8333, 0.1667, 0.192], ["Ga", 0.0, 0.5, 0.2366], ["Ga", 0.1667, 0.8333, 0.2366], ["Ga", 0.0, 0.0, 0.2366], ["Ga", 0.1667, 0.3333, 0.2366], ["Ga", 0.3333, 0.6667, 0.2366], ["Ga", 0.3333, 0.1667, 0.2366], ["Ga", 0.5, 0.5, 0.2366], ["Ga", 0.6667, 0.8333, 0.2366], ["Ga", 0.5, 0.0, 0.2366], ["Ga", 0.6667, 0.3333, 0.2366], ["Ga", 0.8333, 0.6667, 0.2366], ["Ga", 0.8333, 0.1667, 0.2366], ["N", 0.1667, 0.6667, 0.2512], ["N", 0.3333, 1.0, 0.2512], ["N", 0.1667, 0.1667, 0.2512], ["N", 0.3333, 0.5, 0.2512], ["N", 0.5, 0.8333, 0.2512], ["N", 0.5, 0.3333, 0.2512], ["N", 0.6667, 0.6667, 0.2512], ["N", 0.8333, 1.0, 0.2512], ["N", 0.6667, 0.1667, 0.2512], ["N", 0.8333, 0.5, 0.2512], ["N", 0.0, 0.8333, 0.2512], ["N", 1.0, 0.3333, 0.2512], ["H", 0.3333, 1.0, 0.2744], ["H", 0.1667, 0.1667, 0.2744], ["H", 0.3333, 0.5, 0.2744], ["H", 0.5, 0.8333, 0.2744], ["H", 0.6667, 0.6667, 0.2744], ["H", 0.6667, 0.1667, 0.2744], ["H", 0.8333, 0.5, 0.2744], ["H", 0.0, 0.8333, 0.2744], ["H", 1.0, 0.3333, 0.2744], ["Be", 0.1416, 0.0825, 0.6923], ["Be", 0.9399, 0.4097, 0.7432], ["Be", 0.1963, 0.7243, 0.7875], ["Be", 0.18, 0.3148, 0.779], ["O", 0.0593, 0.8211, 0.9042], ["Be", 0.3448, 0.1504, 0.8167], ["O", 0.097, 0.9799, 0.8563], ["Be", 0.683, 0.8426, 0.9259], ["Be", 0.6412, 0.7295, 0.7911], ["Be", 0.8995, 0.4616, 0.894], ["Be", 0.0078, 0.3827, 0.9452], ["O", 0.0295, 0.9931, 0.9534], ["O", 0.1788, 0.6247, 0.7179], ["O", 0.537, 0.019, 0.9602], ["O", 0.8189, 0.9878, 0.9176], ["O", 0.272, 0.0911, 0.6777], ["O", 0.4832, 0.4791, 0.6786], ["O", 0.8423, 0.6422, 0.7716], ["Be", 0.736, 0.6679, 0.8905], ["Be", 0.3784, 0.5248, 0.6926], ["O", 0.5342, 0.9494, 0.8021], ["Be", 0.0961, 0.3278, 0.8346], ["Be", 0.2419, 0.0692, 0.8699], ["Be", 0.546, 0.535, 0.8205], ["O", 0.0033, 0.3361, 0.7195], ["N", 0.7258, 0.9203, 0.8411], ["Be", 0.5651, 0.7919, 0.7192], ["Be", 0.5992, 0.3112, 0.8013], ["O", 0.3248, 0.1424, 0.9544], ["Be", 0.0971, 0.0764, 0.83], ["Be", 0.8207, 0.4789, 0.9503], ["Be", 0.5735, 0.9999, 0.8946], ["Be", 0.8142, 0.6347, 0.8057], ["N", 0.8894, 0.0655, 0.7211], ["Be", 0.3508, 0.5616, 0.8665], ["Ti", 0.4854, 0.5154, 0.7502], ["O", 0.9766, 0.9174, 0.7741], ["Be", 0.5613, 0.0979, 0.8175], ["O", 0.1064, 0.6234, 0.8123], ["Be", 0.9986, 0.8065, 0.6922], ["O", 0.0478, 0.196, 0.7663], ["Be", 0.6118, 0.1971, 0.8815], ["N", 0.4865, 0.5851, 0.789], ["Be", 0.6206, 0.9474, 0.7712], ["O", 0.1824, 0.4063, 0.8672], ["Be", 0.3864, 0.7418, 0.8959], ["Be", 0.3556, 0.0319, 0.6934], ["Be", 0.76, 0.5087, 0.7513], ["O", 0.6731, 0.3657, 0.6821], ["N", 0.2314, 0.4868, 0.6744], ["O", 0.2887, 0.6663, 0.7729], ["O", 0.9829, 0.3879, 0.8379], ["O", 0.5331, 0.2719, 0.8999], ["O", 0.3287, 0.9621, 0.7248], ["O", 0.3631, 0.5879, 0.9048], ["Be", 0.4867, 0.0029, 0.7313], ["O", 0.2555, 0.7538, 0.9089], ["O", 0.3412, 0.1991, 0.8506], ["Be", 0.516, 0.867, 0.9491], ["Be", 0.8089, 0.2448, 0.787], ["O", 0.7005, 0.8524, 0.7699], ["O", 0.7187, 0.2418, 0.8147], ["O", 0.8506, 0.4683, 0.7295], ["O", 0.3622, 0.7326, 0.9605], ["O", 0.7772, 0.5955, 0.9634], ["O", 0.505, 0.5181, 0.9585], ["Be", 0.1241, 0.9539, 0.7853], ["Be", 0.1782, 0.296, 0.8917], ["O", 0.8168, 0.4958, 0.9159], ["Be", 0.0637, 0.4464, 0.8725], ["Be", 0.0008, 0.5851, 0.8379], ["O", 0.7525, 0.3536, 0.8689], ["O", 0.6707, 0.1449, 0.9119], ["O", 0.1886, 0.8372, 0.9594], ["O", 0.2793, 0.0641, 0.9028], ["Be", 0.5559, 0.2682, 0.743], ["O", 0.3093, 0.355, 0.7585], ["N", 0.43, 0.6182, 0.7247], ["O", 0.1877, 0.4221, 0.8037], ["O", 0.3963, 0.7205, 0.8589], ["Be", 0.9944, 0.8588, 0.8762], ["O", 0.9863, 0.5155, 0.68], ["Be", 0.3082, 0.6551, 0.7383], ["O", 0.5953, 0.165, 0.7292], ["Be", 0.2584, 0.7591, 0.9433], ["O", 0.1979, 0.0881, 0.8038], ["O", 0.9404, 0.3839, 0.7773], ["O", 0.8416, 0.78, 0.8696], ["O", 0.9799, 0.3795, 0.9063], ["Be", 0.5619, 0.4182, 0.6996], ["O", 0.0195, 0.1585, 0.8333], ["N", 0.5456, 0.0452, 0.8608], ["O", 0.8429, 0.6685, 0.6817], ["O", 0.7677, 0.1014, 0.7734], ["Be", 0.7233, 0.4703, 0.848], ["N", 0.6884, 0.8081, 0.691], ["O", 0.0338, 0.8099, 0.7269], ["O", 0.0366, 0.5841, 0.8744], ["O", 0.836, 0.1712, 0.8668], ["Be", 0.9711, 0.0497, 0.928], ["O", 0.5335, 0.8629, 0.9115], ["Be", 0.0479, 0.2098, 0.7302], ["O", 0.6552, 0.5565, 0.724], ["O", 0.0496, 0.1768, 0.9067], ["O", 0.1698, 0.2022, 0.7129], ["Be", 0.0511, 0.4641, 0.8033], ["Ti", 0.8627, 0.1718, 0.9074], ["O", 0.1266, 0.795, 0.6772], ["Be", 0.636, 0.1856, 0.694], ["Be", 0.8347, 0.4789, 0.6951], ["Be", 0.1024, 0.6647, 0.6949], ["Be", 0.6827, 0.4117, 0.8981], ["Be", 0.7633, 0.8009, 0.843], ["Be", 0.187, 0.8678, 0.7401], ["Be", 0.8466, 0.9414, 0.6978], ["Ti", 0.458, 0.3708, 0.8698], ["Be", 0.3257, 0.5688, 0.7914], ["Be", 0.6347, 0.1666, 0.9459], ["O", 0.4438, 0.5089, 0.8501], ["O", 0.4707, 0.1567, 0.803], ["Be", 0.3058, 0.2681, 0.7306], ["Be", 0.8162, 0.2856, 0.8447], ["O", 0.9761, 0.4955, 0.9601], ["O", 0.7779, 0.1855, 0.6814], ["O", 0.6839, 0.7028, 0.919], ["O", 0.6885, 0.3147, 0.9599], ["O", 0.4957, 0.0631, 0.6777], ["Be", 0.8698, 0.1917, 0.7078], ["Ti", 0.545, 0.8911, 0.8411], ["Ti", 0.1678, 0.9619, 0.935], ["Be", 0.8617, 0.0724, 0.8455], ["O", 0.5382, 0.9002, 0.7372], ["O", 0.6563, 0.5143, 0.878], ["Ti", 0.3479, 0.472, 0.9339], ["Ti", 0.8793, 0.0242, 0.7627], ["Be", 0.3813, 0.2102, 0.9195], ["O", 0.1771, 0.4018, 0.9561], ["O", 0.8929, 0.2197, 0.9547], ["O", 0.6327, 0.3777, 0.7683], ["O", 0.6375, 0.8393, 0.9603], ["Be", 0.7148, 0.6736, 0.6984], ["Be", 0.109, 0.4755, 0.699], ["Be", 0.1162, 0.7194, 0.895], ["N", 0.3368, 0.3356, 0.9057], ["Be", 0.9489, 0.7805, 0.7574], ["O", 0.5864, 0.4105, 0.8268], ["O", 0.8596, 0.5734, 0.8314], ["O", 0.4561, 0.3039, 0.7232], ["Be", 0.6634, 0.6131, 0.9467], ["O", 0.1744, 0.8481, 0.7755], ["O", 0.7101, 0.686, 0.8174], ["O", 0.9916, 0.9574, 0.6813]]}, "definitions": "The barrier for holes is the channel's valence edge less the insulator's, and that for electrons is the insulator's conduction edge less the channel's. By our own rule, the glass's valence edge passes over one filled level for every 20 anions, which in oxides usually puts it 0.2 to 0.7 eV under the highest, and with nitrogen can put it further. Its conduction edge passes over up to as many empty levels that are spread over fewer than ten atoms.", "run_times": ["r²SCAN and HSE06 on the channel's crystal (4 atoms): 11 s on 16 vCPUs (Intel Xeon).", "melt, quench and vibrations of the glass with PET-MAD, 6 runs (145 atoms): 2,854 to 3,184 s each on 4 vCPUs (AMD EPYC).", "r²SCAN relaxation of the glass in the DFT code, 6 runs (145 atoms): 162 to 1,066 s each on 16 vCPUs (Intel Xeon).", "levels of the glass in the DFT code, once with HSE06 and twice with dielectric-dependent PBE0, 6 runs (145 atoms): 240 to 420 s each on 16 vCPUs (Intel Xeon).", "melt and quench of the insulator on the channel with PET-MAD, 10 runs (320 atoms): 1,504 to 1,924 s each on 16 vCPUs (AMD EPYC).", "r²SCAN relaxation of the stack in the DFT code, 10 runs (410 atoms): 298 to 1,055 s each on 16 vCPUs (Intel Xeon)."]}